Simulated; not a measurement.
{"formula": "Ca2NiIrSn2", "space_group": "Ibam", "property": "plasma frequency and Fermi velocity", "method": {"name": "r²SCAN", "program": "The DFT code and BoltzTraP2 26.3.1", "known_error": "In our tests on 28 metals, its plasma frequencies missed the measured ones by 13% in the median and were mostly too high, most of all in the magnets Fe and FeSn, at 1.7 and 2.6 times the measured."}, "notes": ["BoltzTraP2 interpolated the bands from 2293 irreducible k-points. The sums over the Fermi surface are at 300 K, without spin–orbit coupling. The plasma frequency is Drude's, unscreened. All electrons are taken to have one mean free path λ, which isn't calculated. Correlations that make electrons heavier are left out.", "These are the figures of the magnetic order that is given, and can change much with that order."], "caution": "The crystal's structure or ground state is in some doubt; see the notes after the results.", "values": {"plasma_frequency_eV": 2.71, "rms_fermi_velocity_1e5_m_per_s": 3.3, "resistivity_times_mean_free_path_1e-16_ohm_m2": 23.9, "lowest_plasma_frequency_eV": 2.29, "highest_plasma_frequency_eV": 2.91, "resistivity_times_mean_free_path_along_best_axis_1e-16_ohm_m2": 20.9, "resistivity_times_mean_free_path_along_worst_axis_1e-16_ohm_m2": 33.3, "spin_polarisation_of_current_percent": 8}, "structure": {"cell": {"a": 6.256, "b": 13.973, "c": 6.265}, "sites": [["Ca", "8j", 0.2404, 0.3458, 0], ["Ni", "4a", 0, 0, 0.25], ["Ir", "4b", 0.5, 0, 0.25], ["Sn", "8j", 0.2351, 0.1021, 0]], "relaxed_in": "r²SCAN", "starting_structure": "a calculated one from the Alexandria database"}, "ground_state": {"method": "r²SCAN", "program": "dft", "energy_above_hull_meV_per_atom": 42, "magnetic_order": "ferromagnetic", "kind_of_order_is_decided_in_this_method": false}, "notes_on_the_results": {"notes": ["The plasma frequency is 2.91 eV along a, 2.88 along c and 2.29 along b, with a root mean square of 2.71.", "The resistivity times λ is 20.9 × 10⁻¹⁶ Ω m² along c, 21.0 along a and 33.3 along b, with a harmonic mean of 23.9.", "The mean plasma frequency is 1.99 eV for the majority spin and 1.84 eV for the minority spin, which add in squares. In these sums the two spins have 0.29 and 0.30 states per eV and atom, with root-mean-square velocities of 3.47 and 3.14 × 10⁵ m/s. With one relaxation time, the current's spin polarisation is 8%, in favour of the majority spin.", "The remaining notes are on the crystal's structure and ground state.", "The magnetic order is undecided, since the lowest states are too close to rank with confidence. DFT often gives a metal weak moments that the real one lacks, so this one's may not be real."]}, "run_times": {"this_property": ["r²SCAN single point with band energies, 13 runs (12 atoms, 480 k-points, spin-polarised): from 36 s (bands at 54 k-points) to 2.1 min (bands at 574 k-points) on 16 vCPUs (AMD EPYC), summing to 16 min.", "BoltzTraP2, band interpolation and Boltzmann transport, 5 runs (12 atoms): from 3 s (13 bands, 54 irreducible k-points) to 28 s (14 bands, 2,293 irreducible k-points) on 4 vCPUs (Intel Xeon), summing to 45 s.", "Together these used 4.4 vCPU-hours."]}}